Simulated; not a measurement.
{"formula": "La2Rh4SnSb3", "space_group": "P-4m2", "property": "Mössbauer parameters", "of": {"nucleus": "121Sb"}, "method": {"name": "r²SCAN", "program": "dft", "known_error": "In our tests its isomer shifts missed 16 measured ones by 0.5 mm/s on average, and its quadrupole couplings missed 83 measured ones of various elements, three of them Sb's, by 10% in the median."}, "notes": ["The parameters are for atoms at rest. Velocities are for the γ ray of 37.13 keV. The coupling is eQVzz, for the ground level's tabulated quadrupole moment Q of −543 mb (Stone, IAEA, INDC(NDS)-0833, 2021). A site's number counts its element's sites in the structure's order.", "The hyperfine field rests on the calculated magnetic order, leaves out its orbital and dipolar parts, and isn't given as a value. At Sb in Pd₂MnSb it was 15% too large (Phys. Rev. C 13, OSTI 7362589).", "The isomer shift is against InSb, from the density at the nucleus by a straight line that is fitted to the measured shifts of 16 sites. In our tests that line put InSb itself at +0.47 mm/s, and not at zero. How well it ranks similar crystals hasn't been tested.", "Spin–orbit coupling is left out, which can move the gradients at and beside Sn and Sb. In our tests it moved some heavy elements' by next to nothing, and Bi's in Bi₂Se₃ by over half.", "The gradients are those of the magnetic state, whose order, uneven filling of the orbitals or slight distortion can give a site a gradient or an asymmetry that the structure's symmetry forbids.", "The remaining notes are on the crystal's structure and ground state.", "The magnetic orders were compared without spin–orbit coupling, which is strong on Rh, and can change which is lowest."], "caution": "The crystal's structure or ground state is in some doubt; see the notes after the results.", "values": {"sites": {"Sb1": {"isomer_shift_mm_per_s": 1.94, "quadrupole_coupling_mm_per_s": 5.58, "Vzz_1e21_V_per_m2": -12.7, "asymmetry": 0, "Vzz_axis": "along c", "contact_hyperfine_field_T": null}, "Sb2": {"isomer_shift_mm_per_s": 2.1, "quadrupole_coupling_mm_per_s": 1.22, "Vzz_1e21_V_per_m2": -2.78, "asymmetry": 0.33, "Vzz_axis": "along c (towards a neighbouring Rh)", "contact_hyperfine_field_T": null}}, "mean_isomer_shift_mm_per_s": 2.05}, "structure": {"cell": {"a": 4.525, "c": 10.608}, "sites": [["La", "2g", 0, 0.5, 0.2482], ["Rh", "1a", 0, 0, 0], ["Rh", "1b", 0.5, 0.5, 0], ["Rh", "2g", 0, 0.5, 0.6261], ["Sn", "1c", 0.5, 0.5, 0.5], ["Sb", "1d", 0, 0, 0.5], ["Sb", "2g", 0, 0.5, 0.8694]], "relaxed_in": "r²SCAN", "starting_structure": "a calculated one from the Alexandria database"}, "ground_state": {"method": "r²SCAN", "program": "dft", "energy_above_hull_meV_per_atom": 0, "magnetic_order": "ferromagnetic", "kind_of_order_is_decided_in_this_method": false}, "notes_on_the_results": {"notes": ["At Sb1 the calculation gives a contact hyperfine field of −0.6 T, counted as positive along the crystal's net spin moment.", "At Sb2 the calculation gives a contact hyperfine field of +4.6 T, counted as positive along the crystal's net spin moment.", "By Löwdin's projections, Sb1's valence shell holds 1.48 s and 3.36 p electrons, of which the p orbital along the axis of Vzz holds 1.23 electrons, and the two across it 1.06 each on average; Sb2's valence shell holds 1.50 s and 3.45 p electrons, of which the p orbital along the axis of Vzz holds 1.14 electrons, and the two across it 1.15 each on average. These counts move charge from anions to cations, so they compare only between sites with like neighbours, and to about 0.03 electron. In our tests an imbalance of under 0.2 electron followed the gradient poorly. In a few test crystals an s electron was worth about −19 mm/s of shift, and a p electron +1.", "The remaining notes are on the crystal's structure and ground state.", "The magnetic order is undecided, since the lowest states are too close to rank with confidence. DFT often gives a metal weak moments that the real one lacks, so this one's may not be real."]}, "run_times": {"this_property": ["r²SCAN single point with electric field gradients, 2 runs (10 atoms, spin-polarised): 58 s (800 k-points) and 1.7 min (1,800 k-points) on 16 vCPUs (AMD EPYC).", "r²SCAN single point (10 atoms, 512 k-points, spin-polarised): 47 s on 16 vCPUs (AMD EPYC).", "Together these used 55 vCPU-minutes."]}}